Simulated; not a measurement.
{"formula": "Ba2Sr6RhIn", "space_group": "Fm-3m", "property": "magnetic ground state among collinear orders", "method": {"name": "r²SCAN", "program": "dft", "known_error": "On metals with no moment on V to Ni or in an f shell in our tests, it told rightly whether a magnet has a net moment or is an antiferromagnet in 4 of 7, gave moments to 7 of 18 that have no magnetic order, and made weak magnets' moments several times too large. Its competing phases and elements may have used any of our builds. Put on one zero, their energies agreed within 0.13 meV per atom in nine of ten, but about one magnetic run in fifty ended in another state."}, "notes": ["The moments are spins alone, and a site's is that within a sphere whose radius is about 0.4 of its atom's shortest bond.", "The polarisation is averaged over about 0.1 eV.", "r²SCAN can give a metal moments that are too large, or that the real one lacks, and can choose the wrong order."], "caution": "Some of these results are doubtful; see the notes after them.", "values": {"magnetic_order": "ferromagnetic", "kind_of_order_is_decided_in_this_method": true, "net_moment_μB_per_formula_unit": 0.08, "magnetisation_T": 0.002, "site_moments_μB": {"Ba": 0.12, "Rh": 0.25, "In": -0.33}, "spin_polarisation_at_fermi_level_percent": 12, "list_of_orders": [{"order": "parallel spins on Rh", "energy_meV_per_magnetic_atom": 0}, {"order": "the ground state's order (spins opposed in all of the In–Rh pairs at 6.33 Å)", "energy_meV_per_magnetic_atom": 90}, {"order": "spins opposed in 2/3 of the In–Rh pairs at 6.33 Å (0.1 μB on Rh and 0.2 μB on In)", "energy_meV_per_magnetic_atom": 190}, {"order": "no moments", "energy_meV_per_magnetic_atom": 207}]}, "structure": {"cell": {"a": 12.661}, "sites": [["Ba", "8c", 0.25, 0.25, 0.25], ["Sr", "24e", 0.2341, 0, 0], ["Rh", "4a", 0, 0, 0], ["In", "4b", 0.5, 0.5, 0.5]], "relaxed_in": "r²SCAN", "starting_structure": "a calculated one from the Alexandria database"}, "ground_state": {"method": "r²SCAN", "program": "dft", "energy_above_hull_meV_per_atom": 87}, "notes_on_the_results": {"notes": ["By their coarse meshes of k-points, the list's energies can be several meV off.", "This is the lowest state found from five collinear starts. The list's distances and energies, per Rh, are from rougher runs with fewer k-points, on the structure relaxed from parallel spins. With the two compared states relaxed and with the full k-points, the best other state of short period (spins opposed in 2/3 of the pairs at 6.33 Å) lies 186 meV per Rh higher. An order that turns over less often, as with two layers up and two down, or unevenly, as with one spin in four, lies closer to parallel spins, at +90 meV per Rh in the rougher runs, but isn't counted as the best other state."]}}